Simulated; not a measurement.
{"formula": "Zr3Au2Zn4", "space_group": "C2/m", "property": "plasma frequency and Fermi velocity", "method": {"name": "r²SCAN", "program": "The DFT code and BoltzTraP2 26.3.1", "known_error": "In our tests on 28 metals, its plasma frequencies missed the measured ones by 13% in the median and were mostly too high, most of all in the magnets Fe and FeSn, at 1.7 and 2.6 times the measured."}, "notes": ["BoltzTraP2 interpolated the bands from 1037 irreducible k-points. The sums over the Fermi surface are at 300 K, without spin–orbit coupling. The plasma frequency is Drude's, unscreened. All electrons are taken to have one mean free path λ, which isn't calculated. Correlations that make electrons heavier are left out.", "These are the figures of the magnetic order that is given, and can change much with that order."], "caution": "The crystal's structure or ground state is in some doubt; see the notes after the results.", "structure": {"cell": {"a": 9.799, "b": 4.491, "c": 8.349, "beta": 121.63}, "sites": [["Zr", "2a", 0, 0, 0], ["Zr", "4i", 0.335, 0, 0.3321], ["Au", "4i", 0.3878, 0, 0.7235], ["Zn", "4i", 0.0619, 0, 0.399], ["Zn", "4i", 0.2823, 0, 0.9545]], "relaxed_in": "r²SCAN", "starting_structure": "a calculated one from the Alexandria database"}, "values": {"plasma_frequency_eV": 3.9, "rms_fermi_velocity_1e5_m_per_s": 4.19, "resistivity_times_mean_free_path_1e-16_ohm_m2": 14.5, "lowest_plasma_frequency_eV": 3.17, "highest_plasma_frequency_eV": 5.03, "resistivity_times_mean_free_path_along_best_axis_1e-16_ohm_m2": 8.99, "resistivity_times_mean_free_path_along_worst_axis_1e-16_ohm_m2": 20.8, "spin_polarisation_of_current_percent": 5}, "ground_state": {"method": "r²SCAN", "program": "dft", "energy_above_hull_meV_per_atom": 29, "magnetic_order": "ferrimagnetic", "kind_of_order_is_decided_in_this_method": false}, "notes_on_the_results": {"notes": ["The plasma frequency is 5.03 eV along [101], 3.20 at 10° from [10−1] and 3.17 along b, with a root mean square of 3.90.", "The resistivity times λ is 8.99 × 10⁻¹⁶ Ω m² along [101], 20.7 at 11° from [10−1] and 20.8 along b, with a harmonic mean of 14.5.", "The mean plasma frequency is 2.83 eV for the spin of the positive moments and 2.68 eV for the spin of the negative moments, which add in squares. In these sums the two spins have 0.29 and 0.28 states per eV and atom, with root-mean-square velocities of 4.25 and 4.12 × 10⁵ m/s. With one relaxation time, the current's spin polarisation is 5%, in favour of the spin of the positive moments.", "The remaining notes are on the crystal's structure and ground state.", "The magnetic order is undecided, since the lowest states are too close to rank with confidence. DFT often gives a metal weak moments that the real one lacks, so this one's may not be real."]}, "run_times": {"this_property": ["r²SCAN single point with band energies, 6 runs (9 atoms, 648 k-points, spin-polarised): from 37 s (bands at 163 k-points) to 57 s (bands at 518 k-points) on 16 vCPUs (AMD EPYC), summing to 4.8 min.", "BoltzTraP2, band interpolation and Boltzmann transport, 3 runs (9 atoms, 10 bands): from 7 s (163 irreducible k-points) to 10 s (1,037 irreducible k-points) on 4 vCPUs (AMD EPYC), summing to 24 s.", "Together these used 79 vCPU-minutes."]}}